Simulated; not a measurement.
{"property": "XPS core-level shifts at a defect", "host": "monoclinic ZrO₂", "formula": "ZrO2", "space_group": "P2_1/c", "defect": "an interstitial N", "symbol": "N_i(+1)", "charge": 1, "series": ["Core-level shifts of N in monoclinic ZrO₂", "Core-level shifts of the host's atoms around an interstitial guest in monoclinic ZrO₂"], "method": "Every value is calculated by DFT, and not measured, in the plane-wave PAW program VASP 6.6.1. The cell has 144 sites, on a lattice from r²SCAN in our DFT code, with one mean-value k-point, a cutoff of 410 eV and the PAW files N, O and Zr_sv. The start is the lowest state of this charge in an earlier search of many sites, shapes and spins, in r²SCAN and HSE06. Its relaxation is in the meta-GGA r²SCAN, as a closed shell. That state's bonds, charges and core levels are used to choose at most three atoms, within 5.5 Å of the defect. On that structure, r²SCAN, the screened hybrid HSE06 and the GGA PBEsol give each one's binding energy as the difference of two total energies (ΔSCF), without and with a whole core hole. Its electron leaves the cell, the valence electrons relax, and the atoms and the other core electrons are held. The hole has no spin, and there is no spin–orbit coupling. Such an energy holds a constant of the PAW file, so only its shift is given, from a reference in the same supercell. Our own code aligns each cell with the perfect one by its far atoms' core levels, and takes out the potential of a charged defect's images, as Kumagai and Oba's point charges (Phys. Rev. B 89, 195205) in the crystal's calculated static permittivity. Bader charges are from critic2, with the smooth valence density summed in the whole density's basins, so they can differ from all-electron ones. The warm-ups start from neutral atoms' density, which in a charged cell draws a harmless warning from VASP's mixer (BRMIX).", "definitions": "A positive shift is to a higher binding energy. It's that between two peaks of one sample, with one Fermi level, in the limit of few defects. A defect that moves the Fermi level also moves all the peaks together, which isn't counted. A charged defect's own potential is counted, with no screening by free carriers or by a nearby defect of the other sign. The initial-state part is from the Kohn–Sham core level in the ground state, and the screening part is the rest, which is negative where the electrons screen the hole better than at the reference. The final state is the one that an SCF with a closed shell reached, and there are no satellites, widths or intensities. Few atoms lie beside a dilute defect, so a shift doesn't show that its peak could be seen. A small v is a vacancy.", "lab_check": "This method missed its lab check, whose mark was a mean miss of 25%. On 36 shifts of a host's atom with one or two known bonds changed, r²SCAN's mean miss was 0.63 eV, or 56% of the measured shifts' mean size (59% in HSE06 and 52% in PBEsol). Of the 34 that were measured at 0.3 eV or more, it gave 33 the right sign and 1 almost no shift, but it gave the smaller shift of Si–H in silicon the wrong sign. All are lines of O, C, Si, Ge or As, so no metal's line was checked, and none was measured at a lone defect in a bulk crystal. They are of the same bond at a surface, at an interface or in a film, where its strain, screening and charge differ. Our shift was too large in 13 of the 14 where our defect was charged (mostly O–H), and too small in 15 of the 22 where it was neutral. On 6 shifts between two forms of a guest, mostly in heavily doped or implanted samples, r²SCAN's mean miss was 2.55 eV (89%), with every sign right. Most of that miss is from two shifts in SiO₂ between forms of opposite charge, which it made about 2.5 times too large.", "known_error": "In our tests in r²SCAN, a cell about twice as large moved 35 shifts at 16 charged defects by a mean 0.02 eV (1.5% of their mean size) and at most 0.08, and 12 shifts at 6 neutral ones by a mean 0.04 eV (6%) and at most 0.15, at a deep defect in silicon. A cutoff of 600 eV with harder PAW files for the light elements moved 20 shifts by a mean 0.01 eV (0.7%). Like atoms' core levels in the perfect cells differ by up to 0.04 eV, and mostly by under 0.01, so a shift of under 0.1 eV means little. Searching 47 defects again, with three times the random moves, found a state that was over 0.1 eV lower at 5 of their 154 stable charges (3%), all in oxides.", "lines": [{"line": "N 1s", "atom": "N1", "which": "the defect's own N", "neighbours_in_r²SCAN": "2 O at 1.46 to 1.51 Å and 2 Zr at 2.16 to 2.47 Å", "Bader_charge_in_r²SCAN_e": -0.15, "against": "the line of N_O(-1) in the same crystal", "shift_eV": {"r²SCAN": 5.39, "HSE06": 5.54, "PBEsol": 5.14}, "agreement_between_methods": "The three methods agree on the sign. They span 0.40 eV, or 7% of their mean size.", "parts_in_r²SCAN_eV": {"initial_state": 4.72, "screening": 0.67}, "alignment_and_images_included_in_r²SCAN_eV": 0.36, "reference_sites_in_r²SCAN": [{"neighbours": "4 Zr at 2.11 to 2.19 Å and 4 O at 2.59 to 2.72 Å", "Bader_charge_e": -1.68}]}, {"line": "Zr 3d", "atom": "Zr6", "which": "the Zr whose bonds the defect changes most, or one of several such, which is on or near a site of its own, 2.5 Å from the nearest part of the defect", "neighbours_in_r²SCAN": "7 O at 2.07 to 2.33 Å and 1 N at 2.47 Å", "Bader_charge_in_r²SCAN_e": 2.67, "against": "the line of Zr in the perfect crystal", "shift_eV": {"r²SCAN": 0.09, "HSE06": 0.09, "PBEsol": 0.08}, "agreement_between_methods": "The three methods agree that it's within 0.1 eV of zero. They span 0.01 eV.", "parts_in_r²SCAN_eV": {"initial_state": 0.19, "screening": -0.1}, "alignment_and_images_included_in_r²SCAN_eV": 0.21, "reference_sites_in_r²SCAN": [{"neighbours": "7 O at 2.05 to 2.27 Å", "Bader_charge_e": 2.66}]}, {"line": "O 1s", "atom": "O2", "which": "the O whose bonds the defect changes most, or one of several such, which is on or near a site of its own, 1.5 Å from the nearest part of the defect", "neighbours_in_r²SCAN": "1 N at 1.46 Å and 3 Zr at 2.15 to 2.39 Å", "Bader_charge_in_r²SCAN_e": -0.93, "against": "the line of O on the same kind of site in the perfect crystal", "shift_eV": {"r²SCAN": 2.35, "HSE06": 2.42, "PBEsol": 2.32}, "shift_from_the_mean_line_of_all_its_sites_eV": {"r²SCAN": 2.13, "HSE06": 2.17, "PBEsol": 2.09}, "agreement_between_methods": "The three methods agree on the sign. They span 0.10 eV, or 4% of their mean size.", "parts_in_r²SCAN_eV": {"initial_state": 2.25, "screening": 0.1}, "alignment_and_images_included_in_r²SCAN_eV": 0.22, "reference_sites_in_r²SCAN": [{"share": 0.5, "neighbours": "4 Zr at 2.15 to 2.27 Å", "Bader_charge_e": -1.36, "shift_from_the_mean_eV": 0.22}, {"is_this_atom's": true, "share": 0.5, "neighbours": "3 Zr at 2.05 to 2.16 Å", "Bader_charge_e": -1.3, "shift_from_the_mean_eV": -0.22}]}], "structure_in_r²SCAN": {"shape": "One N lies between the sites, with 2 O at 1.46 to 1.51 Å and 2 Zr at 2.16 to 2.47 Å.", "largest_force_eV_per_Å": 0.03, "triplet_above_the_closed_shell_at_this_structure_and_k_point_eV": 3.67, "nearest_and_most_shifted_atoms": {"columns": "atom, x, y and z (Å from the defect's middle), Bader charge (e), and initial-state shift (eV; N 1s, O 1s and Zr 3d) from its own site in the perfect crystal, or for one of the defect's own atoms from its reference", "rows": ["N1 0.000 0.000 0.000 -0.15 +4.72", "O2 0.231 -1.363 -0.455 -0.93 +2.25", "O3 -0.203 0.833 -1.238 -0.96 +2.23", "Zr4 1.816 0.040 -1.176 +2.58 +0.07", "O5 -0.017 -0.855 2.293 -1.27 +0.21", "Zr6 -1.615 0.367 1.826 +2.67 +0.19", "O7 -0.589 2.075 1.254 -1.28 +0.07", "O8 -2.426 -1.142 0.486 -1.34 +0.08", "O9 2.385 1.513 0.241 -1.34 +0.19", "O10 2.717 -1.090 0.471 -1.36 +0.34", "Zr11 1.227 -2.265 1.522 +2.66 +0.35", "Zr12 -1.336 2.674 -0.689 +2.66 +0.35", "O13 -1.969 -1.184 -2.158 -1.35 +0.24", "Zr14 -1.418 -2.717 -0.753 +2.65 +0.13", "O15 -2.843 1.440 0.234 -1.35 +0.12", "O16 0.903 -0.677 -3.027 -1.31 +0.20", "Zr17 -0.866 0.340 -3.393 +2.66 +0.33", "O18 2.751 1.528 -2.385 -1.35 +0.32", "O19 -2.377 4.136 0.482 -1.35 +0.33"]}, "references": {"N_O(-1)": "One N lies on a 4-fold site of O, with 4 Zr at 2.11 to 2.19 Å and 4 O at 2.59 to 2.72 Å. The site of O that holds N is of kind 1 of 2, which has 4 Zr at 2.15 to 2.27 Å in the perfect crystal."}, "primitive_cell_Å": ["5.1534 0.0000 -0.0098", "0.0000 5.2249 0.0000", "-0.8617 0.0000 5.2606"], "supercell_matrix": [[-1, -2, -1], [1, -2, 1], [-2, 1, 1]], "nearest_image_Å": 12.5}, "run_times": ["r²SCAN relaxation in VASP, with core levels and a triplet's single point, 2 runs (144 to 145 atoms): 720 to 892 s each on 16 vCPUs (AMD EPYC, Intel Xeon).", "r²SCAN relaxation of the perfect cell in VASP, with core levels and Bader charges (144 atoms): 405 s on 16 vCPUs (AMD EPYC).", "r²SCAN single point in VASP, and its Bader charges in critic2, 3 runs (144 to 145 atoms): 213 to 312 s each on 16 vCPUs (AMD EPYC, Intel Xeon).", "r²SCAN single points without a core hole and with each, in VASP, from a semilocal warm-up, 4 runs (144 to 145 atoms): 501 to 825 s each on 16 vCPUs (AMD EPYC, Intel Xeon).", "HSE06 single point without a core hole, in VASP, from a semilocal warm-up, 3 runs (144 to 145 atoms): 1,276 to 1,479 s each on 16 vCPUs (AMD EPYC).", "HSE06 single point with a core hole, in VASP, from a semilocal warm-up, 7 runs (144 to 145 atoms): 746 to 1,271 s each on 16 vCPUs (AMD EPYC, Intel Xeon).", "PBEsol single points without a core hole and with each, in VASP, from a semilocal warm-up, 4 runs (144 to 145 atoms): 239 to 523 s each on 16 vCPUs (AMD EPYC).", "PBEsol single point without a core hole, in VASP, from a semilocal warm-up (144 atoms): 140 s on 16 vCPUs (AMD EPYC)."]}